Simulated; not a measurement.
{"material": "amorphous SiO₂/largely crystalline HfO₂ with an oxide layer of 75% U and 25% Al", "family": "dipole layers between amorphous silica and largely crystalline hafnia", "design": {"dopant": "U", "codopant": "Al", "share": 25}, "added_cations_1e14_per_cm2": {"Al": 1.81, "U": 5.44}, "method": "Learned potentials made this structure. NEP89 quenched the two films, and PET-MAD relaxed them, and then, with every mass set to 25 u, melted the middle of the stack at 5000 K, held it at 3200 K for 4.5 ps, cooled it to 1400 K in 9 ps and then to 100 K, and relaxed it. r²SCAN at 500 eV (PAW, Γ point, dipole correction) then relaxed it for up to 12 steps, towards 0.12 eV/Å. Atoms tagged 0 stayed where the potentials put them, and those tagged 2 moved as one body. The undoped stacks' and crystalline oxides' values were calculated beforehand in the DFT code, with the same PAW files. A threshold shift is the vacuum step of a blank, which is the same stack with a layer of HfO₂, less this stack's.", "check_against_measurements": "This method missed its check: for six elements, differences between mean shifts were 0.32 V off, where 0.25 was allowed and predicting no change gives 0.44. That supports a large change's direction, and not its size. The other quantities are unchecked. Measured with Al alone, in other stacks: +40 mV for each 10¹⁴/cm² (Suarez-Segovia et al., IEEE Electron Device Letters), and +0.12 V for 0.56 nm of its oxide (Zheng et al., IEEE Transactions on Electron Devices, 2022). No measured shift was compared for U.", "limits": "There is no silicon channel, gate metal or fixed charge, and the layer was put at the interface by hand. The potentials have no explicit long-range electrostatics. PET-MAD's energies favour large dipoles more than r²SCAN's do, so it probably exaggerates differences between layers. The slab's free faces can set its gap. The melt's height is fixed by an assumed volume for each oxide, which the added thickness mostly repeats.", "note": "This is one small glass. Its step scatters from glass to glass by 0.6 to 1.2 V, depending on the layer, so only the mean of many is a prediction. A state's shares are as the DFT code divides it among the atoms, and another division would give other shares.", "zero_of_the_shifts": "The blank only adds HfO₂ to HfO₂, which should shift nothing, yet its vacuum step lies 0.26 ± 0.05 V from that of the stack with no layer, for an unknown cause. So the zero of these shifts is unsure by about that much, and those from the blank were mostly more negative than the measured ones. This layer's mean shift is negative from the blank and positive from the stack with no layer, so the calculation doesn't show which way it moves a threshold.", "threshold_shift_of_all_cells_V": {"mean": -0.113, "standard_error": 0.063, "cells": 118, "mean_from_the_stack_with_no_layer": 0.161}, "r2SCAN": {"vacuum_step_hafnia_less_silica_eV": -2.157, "slab_gap_eV": 1.389, "highest_filled_state_shares": {"O": 0.96, "Si": 0.03, "Hf": 0.0, "U": 0.01, "Al": 0.01}, "lowest_empty_state_shares": {"O": 0.1, "Si": 0.0, "Hf": 0.0, "U": 0.89, "Al": 0.0}, "threshold_shift_V": 0.454, "largest_force_left_eV_per_angstrom": 0.479, "dopants": {"Al": {"effective_coordination_number": 4.11, "oxygen_bond_angstrom": 1.792, "share_of_its_oxygens_on_Si": 0.67, "share_of_its_oxygens_on_Hf": 0.11}, "U": {"effective_coordination_number": 4.87, "oxygen_bond_angstrom": 2.033, "share_of_its_oxygens_on_Si": 0.17, "share_of_its_oxygens_on_Hf": 0.52}}, "Si_O_Si_bridges": 43, "oxygens_on_one_Si": 10, "O_O_bonds": 0}, "structure_from_the_learned_potentials": {"cell_angstrom": [10.5, 10.5, 30.0], "elements": "O O O O O Si Si Si Si O Si Si O O O O O O O O Si Si O O Si Si O O O O Si O O Si Si O O Si O O Si Si Si Si O Si O O O O O O Si Si O O O Si O O O O O Si O O O O O Si O O Hf O Hf Hf Hf Hf O O O O O O O O O O O Hf O O O O O O O O O O O O O O Hf Hf Hf O O O O O Hf Hf Hf O O O O O Hf Hf Hf Hf Hf Hf O Hf O Hf Hf O O O O O Hf Hf O O Hf O O O O U U Al O O U O O O U U O O O O O O O U Al O O O O O O O O", "tags": "01101001111001001110010101100011110000111111101110000111000000000011100122111121112121122122212112121221121221212121121212212222112211112122211211111111111111111111111111111", "positions_angstrom": [[1.5, 6.109, 8.603], [2.059, 8.71, 14.7], [7.921, 8.923, 10.753], [9.453, 1.032, 5.276], [9.985, 7.504, 10.079], [4.208, 8.184, 6.282], [9.647, 2.476, 6.071], [8.503, 7.405, 10.829], [2.042, 7.535, 13.564], [3.884, 9.562, 10.674], [7.366, 4.7, 9.581], [3.072, 6.487, 8.47], [7.533, 4.379, 7.973], [3.293, 2.728, 17.141], [8.498, 3.562, 5.658], [2.8, 2.696, 7.596], [2.318, 1.465, 9.933], [0.592, 3.211, 10.176], [4.871, 7.598, 12.101], [9.347, 2.106, 7.634], [7.524, 4.675, 6.386], [9.876, 4.209, 10.516], [7.769, 8.031, 7.715], [3.368, 3.808, 10.333], [6.704, 9.218, 7.745], [10.49, 6.552, 8.872], [5.88, 6.306, 14.238], [3.265, 4.152, 5.511], [8.193, 6.123, 6.002], [9.105, 8.671, 5.475], [2.077, 2.888, 10.689], [5.177, 2.493, 11.853], [8.913, 0.623, 9.826], [4.804, 3.881, 11.142], [9.963, 10.041, 5.788], [0.976, 9.902, 5.268], [5.645, 8.907, 6.56], [2.952, 1.328, 8.46], [6.239, 0.414, 10.767], [2.09, 2.944, 12.291], [4.718, 6.356, 13.149], [3.626, 8.029, 11.154], [7.869, 0.004, 10.922], [1.421, 2.876, 13.729], [9.821, 5.128, 9.154], [2.338, 2.895, 6.039], [7.629, 4.401, 13.03], [3.54, 6.919, 9.969], [7.6, 6.271, 10.041], [3.351, 7.867, 7.635], [0.69, 3.065, 5.907], [9.98, 10.101, 7.41], [4.397, 5.188, 6.149], [5.052, 10.245, 9.823], [5.823, 9.059, 9.072], [3.27, 6.505, 13.861], [5.934, 4.643, 5.946], [2.359, 10.478, 5.883], [3.961, 5.355, 7.718], [3.424, 9.337, 5.462], [2.252, 0.192, 7.516], [2.692, 1.472, 5.289], [4.458, 0.77, 8.724], [8.807, 7.499, 6.608], [10.143, 7.243, 7.471], [4.354, 6.725, 5.534], [7.941, 0.695, 12.41], [8.343, 3.654, 10.402], [5.857, 4.312, 9.991], [9.003, 0.622, 8.192], [7.481, 0.161, 7.762], [2.27, 8.086, 12.039], [3.958, 4.916, 24.303], [5.108, 3.165, 24.728], [5.601, 6.675, 19.449], [10.488, 4.92, 16.064], [0.329, 6.605, 19.28], [2.99, 1.391, 20.595], [10.358, 3.175, 24.732], [1.563, 10.163, 21.007], [1.701, 1.393, 18.994], [1.582, 3.098, 21.046], [2.666, 3.173, 24.678], [9.349, 6.625, 20.808], [5.428, 4.916, 22.914], [6.799, 3.179, 21.018], [6.909, 8.32, 19.131], [5.427, 8.418, 22.911], [10.354, 10.174, 24.727], [0.28, 10.166, 19.392], [7.912, 10.172, 24.677], [7.954, 8.422, 22.72], [5.429, 1.42, 22.909], [1.577, 6.701, 21.054], [2.663, 10.17, 24.674], [9.735, 8.424, 19.108], [0.542, 3.348, 17.292], [2.707, 1.425, 22.719], [4.142, 6.625, 20.863], [2.705, 8.424, 22.715], [5.314, 0.23, 13.875], [5.105, 10.168, 24.724], [5.102, 6.666, 24.726], [9.595, 4.91, 18.971], [8.288, 8.393, 20.598], [1.293, 10.175, 23.201], [5.621, 10.054, 19.323], [7.956, 4.921, 22.722], [10.354, 6.671, 24.728], [9.704, 1.394, 19.1], [7.911, 6.675, 24.677], [4.113, 3.154, 20.75], [6.546, 3.169, 23.202], [8.26, 1.424, 20.616], [1.296, 3.175, 23.203], [6.914, 1.49, 19.1], [3.512, 7.319, 16.656], [7.958, 1.424, 22.721], [6.822, 10.178, 21.01], [7.915, 3.172, 24.679], [2.982, 4.898, 20.616], [3.955, 8.418, 24.3], [9.206, 8.421, 24.305], [8.24, 4.908, 20.593], [6.542, 6.668, 23.203], [9.209, 4.921, 24.306], [2.661, 6.673, 24.67], [3.961, 1.418, 24.303], [2.411, 1.933, 14.583], [0.302, 3.222, 19.359], [6.544, 10.17, 23.202], [0.177, 8.424, 22.915], [1.78, 8.288, 19.048], [6.809, 6.629, 21.073], [9.342, 3.191, 20.847], [4.433, 8.363, 19.065], [9.209, 1.424, 24.306], [3.022, 8.372, 20.624], [0.179, 1.427, 22.915], [2.706, 4.918, 22.717], [1.291, 6.672, 23.199], [9.103, 5.713, 14.82], [5.842, 2.371, 16.854], [0.177, 4.922, 22.913], [1.144, 4.18, 14.652], [2.182, 8.501, 16.789], [8.919, 1.511, 14.571], [9.735, 6.074, 13.145], [3.269, 0.049, 16.461], [0.848, 9.797, 17.287], [7.13, 4.657, 14.731], [0.616, 6.538, 17.135], [4.719, 4.968, 12.326], [10.392, 2.233, 13.43], [5.457, 0.878, 15.717], [1.869, 1.688, 16.633], [10.193, 4.914, 11.907], [0.654, 6.815, 13.756], [7.864, 0.35, 15.572], [4.407, 4.915, 18.977], [4.097, 10.144, 20.797], [4.462, 1.371, 19.078], [6.751, 2.242, 14.216], [5.579, 3.138, 19.077], [6.197, 1.374, 12.668], [8.92, 3.296, 15.574], [9.337, 10.164, 20.881], [8.608, 7.119, 12.381], [5.8, 10.171, 17.223], [0.177, 1.106, 15.797], [6.851, 4.918, 19.097], [6.693, 4.937, 16.445], [1.616, 4.912, 19.221]]}, "structure_after_r2SCAN": {"cell_angstrom": [10.5, 10.5, 30.0], "elements": "O O O O O Si Si Si Si O Si Si O O O O O O O O Si Si O O Si Si O O O O Si O O Si Si O O Si O O Si Si Si Si O Si O O O O O O Si Si O O O Si O O O O O Si O O O O O Si O O Hf O Hf Hf Hf Hf O O O O O O O O O O O Hf O O O O O O O O O O O O O O Hf Hf Hf O O O O O Hf Hf Hf O O O O O Hf Hf Hf Hf Hf Hf O Hf O Hf Hf O O O O O Hf Hf O O Hf O O O O U U Al O O U O O O U U O O O O O O O U Al O O O O O O O O", "tags": "01101001111001001110010101100011110000111111101110000111000000000011100122111121112121122122212112121221121221212121121212212222112211112122211211111111111111111111111111111", "positions_angstrom": [[1.5, 6.109, 8.603], [2.149, 8.278, 14.562], [7.887, 8.795, 10.843], [9.453, 1.032, 5.276], [9.916, 7.388, 10.113], [4.208, 8.184, 6.282], [9.647, 2.476, 6.071], [8.453, 7.26, 10.887], [2.018, 7.195, 13.335], [3.914, 9.496, 10.688], [7.3, 4.602, 9.563], [3.072, 6.487, 8.47], [7.533, 4.379, 7.973], [3.696, 1.696, 16.205], [8.498, 3.562, 5.658], [2.8, 2.696, 7.596], [2.315, 1.386, 9.93], [0.561, 3.106, 10.129], [4.891, 7.526, 12.157], [9.347, 2.106, 7.634], [7.524, 4.675, 6.386], [9.829, 4.089, 10.466], [7.769, 8.031, 7.715], [3.293, 3.754, 10.408], [6.704, 9.218, 7.745], [10.47, 6.505, 8.866], [5.819, 6.078, 14.293], [3.265, 4.152, 5.511], [8.193, 6.123, 6.002], [9.105, 8.671, 5.475], [2.024, 2.784, 10.696], [5.119, 2.379, 11.833], [8.904, 0.515, 9.83], [4.8, 3.748, 11.067], [9.963, 10.041, 5.788], [0.976, 9.902, 5.268], [5.645, 8.907, 6.56], [2.952, 1.328, 8.46], [6.238, 0.358, 10.746], [1.986, 2.726, 12.292], [4.768, 6.177, 13.071], [3.692, 7.951, 11.132], [7.855, -0.118, 10.91], [1.163, 2.493, 13.623], [9.83, 5.062, 9.145], [2.338, 2.895, 6.039], [7.594, 4.274, 13.319], [3.648, 6.852, 9.945], [7.517, 6.154, 10.089], [3.351, 7.867, 7.635], [0.69, 3.065, 5.907], [9.98, 10.101, 7.41], [4.397, 5.188, 6.149], [5.036, 10.217, 9.803], [5.829, 9.037, 9.072], [3.234, 6.142, 13.587], [5.934, 4.643, 5.946], [2.359, 10.478, 5.883], [3.961, 5.355, 7.718], [3.424, 9.337, 5.462], [2.252, 0.192, 7.516], [2.692, 1.472, 5.289], [4.458, 0.77, 8.724], [8.807, 7.499, 6.608], [10.143, 7.243, 7.471], [4.354, 6.725, 5.534], [7.882, 0.555, 12.406], [8.292, 3.551, 10.351], [5.798, 4.096, 9.85], [9.003, 0.622, 8.192], [7.481, 0.161, 7.762], [2.273, 7.919, 11.915], [4.497, 3.99, 23.992], [5.647, 2.238, 24.417], [6.145, 5.779, 18.933], [10.473, 4.249, 16.152], [0.837, 5.743, 19.057], [3.473, 0.494, 20.276], [10.897, 2.248, 24.421], [2.095, 9.305, 20.694], [2.189, 0.569, 18.609], [2.1, 2.155, 20.726], [3.205, 2.246, 24.368], [9.883, 5.686, 20.527], [5.968, 3.99, 22.603], [7.342, 2.238, 20.734], [7.41, 7.486, 18.791], [5.966, 7.491, 22.601], [10.894, 9.247, 24.416], [0.75, 9.258, 19.142], [8.452, 9.246, 24.367], [8.494, 7.495, 22.409], [5.968, 0.493, 22.598], [2.14, 5.818, 20.737], [3.202, 9.243, 24.364], [10.215, 7.522, 18.873], [0.972, 2.396, 16.962], [3.246, 0.498, 22.409], [4.685, 5.721, 20.459], [3.244, 7.497, 22.404], [5.171, 0.14, 13.744], [5.644, 9.242, 24.414], [5.642, 5.74, 24.416], [10.096, 4.063, 18.505], [8.744, 7.487, 20.295], [1.832, 9.248, 22.891], [6.11, 9.165, 19.032], [8.495, 3.994, 22.412], [10.893, 5.744, 24.417], [10.204, 0.497, 18.826], [8.45, 5.748, 24.367], [4.635, 2.254, 20.508], [7.086, 2.242, 22.891], [8.771, 0.5, 20.32], [1.836, 2.248, 22.893], [7.402, 0.47, 18.842], [3.706, 6.453, 16.33], [8.497, 0.497, 22.41], [7.345, 9.228, 20.733], [8.454, 2.246, 24.368], [3.527, 4.025, 20.294], [4.495, 7.491, 23.99], [9.745, 7.495, 23.995], [8.748, 4.024, 20.287], [7.082, 5.742, 22.892], [9.748, 3.994, 23.996], [3.201, 5.747, 24.36], [4.5, 0.492, 23.992], [1.93, 1.225, 14.312], [0.824, 2.312, 19.07], [7.083, 9.243, 22.891], [0.717, 7.497, 22.605], [2.246, 7.498, 18.751], [7.336, 5.72, 20.676], [9.866, 2.332, 20.502], [4.929, 7.466, 18.704], [9.749, 0.497, 23.996], [3.583, 7.461, 20.297], [0.718, 0.501, 22.605], [3.246, 3.992, 22.407], [1.831, 5.746, 22.888], [9.216, 5.397, 14.954], [6.236, 1.948, 16.87], [0.716, 3.996, 22.603], [1.091, 3.743, 14.628], [2.394, 7.643, 16.506], [8.738, 1.184, 14.577], [9.655, 5.793, 13.182], [3.454, -0.742, 16.166], [1.102, 9.077, 17.003], [7.14, 4.585, 15.014], [0.966, 5.852, 16.957], [4.968, 4.89, 12.166], [10.108, 2.034, 13.333], [5.428, 0.338, 15.683], [1.968, 0.714, 16.276], [10.09, 4.678, 11.915], [0.618, 6.56, 13.57], [7.607, -0.181, 15.316], [4.897, 3.978, 18.666], [4.625, 9.25, 20.482], [4.872, 0.522, 18.739], [6.748, 2.0, 14.245], [6.103, 2.228, 18.872], [6.129, 1.24, 12.618], [8.804, 3.024, 15.788], [9.845, 9.258, 20.62], [8.55, 6.892, 12.433], [5.945, 9.485, 16.963], [-0.221, 0.461, 15.517], [7.394, 3.924, 18.796], [6.704, 5.175, 16.73], [2.097, 4.01, 18.932]]}, "run_times": ["melt and quench of 2 cells with the learned potential PET-MAD, 64 runs (173 atoms): 2,999 to 6,741 s each on 4 vCPUs (AMD EPYC, Intel Xeon).", "r²SCAN relaxation, 126 runs (173 atoms): 633 to 6,068 s each on 16 vCPUs (AMD EPYC, Intel Xeon).", "HSE06 single point, 4 runs (173 atoms): 687 to 966 s each on 16 vCPUs (AMD EPYC, Intel Xeon)."]}